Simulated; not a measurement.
{"formula": "GaTaF6", "space_group": "Fm-3m", "property": "spin–orbit splittings at the band edges", "method": {"name": "r²SCAN with spin–orbit coupling", "program": "dft", "known_error": "In our tests on 11 semiconductors with no atom heavier than tellurium, r²SCAN's split-off energies were typically 5% under the measured ones (in Carrier and Wei, arXiv:cond-mat/0403409), while its gaps are usually too narrow, and its spin splittings have had only one test against measurement (Sakano et al., arXiv:1205.3005)."}, "notes": ["The bands, and so the gap, were made self-consistent with spin–orbit coupling, with no atom moved.", "The crystal has an inversion, which with time reversal keeps every level twofold, so no band's spins are split.", "The remaining notes are on the crystal's structure and ground state.", "The gap of a halide in r²SCAN is typically 25 to 35% too narrow, by our tests.", "With spin–orbit coupling a gap in r²SCAN is usually too narrow, so it needn't be nearer the real one than the gap without."], "values": {"r²SCAN_gap_without_the_coupling_eV": 4.53, "r²SCAN_gap_with_the_coupling_eV": 4.41, "valence_top_at": "L", "conduction_bottom_at": "L", "valence_spin_splitting_meV": 0, "valence_spin_splitting_coefficient_α_eV_Å": 0, "conduction_split_off_energy_eV": 0.46, "conduction_spin_splitting_meV": 0, "conduction_spin_splitting_coefficient_α_eV_Å": 0}, "structure": {"cell": {"a": 9.056}, "sites": [["Ga", "4a", 0, 0, 0], ["Ta", "4b", 0.5, 0.5, 0.5], ["F", "24e", 0.2894, 0, 0]], "relaxed_in": "r²SCAN", "starting_structure": "a calculated one, made by putting other elements into a structure from the Materials Project or the Crystallography Open Database and relaxing it with the learned potential PET-OMat"}, "ground_state": {"method": "r²SCAN", "program": "dft", "energy_above_hull_meV_per_atom": 50, "magnetic_order": "none"}, "notes_on_the_results": {"notes": ["Without the coupling, the conduction edge at L has three levels within 121 meV. With it, the second pair of levels there lies 111 meV higher than the first, and the third 530 meV higher. That fits one threefold level which the crystal field has split, with a split-off energy of 465 meV, though the levels' orbitals weren't examined.", "Without the coupling, the valence edge isn't a threefold level that lies clear of the other bands, so it gets no split-off energy."]}, "run_times": {"this_property": ["r²SCAN+SOC single point with band energies (8 atoms, 4×4×4 k-mesh, with a search for the band edges over many further k-points): 5 s on 16 vCPUs (AMD EPYC)."]}}